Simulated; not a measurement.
{"formula": "BiSeI", "space_group": "Pnma", "property": "relaxed structure and ground state", "method": {"name": "vdW-DF-cx", "program": "VASP 6.6.1", "in_general": "The crystal is relaxed with density functional theory in VASP, a plane-wave PAW code, using vdW-DF-cx, a nonlocal van der Waals functional, with spin. DFT starts from a learned potential's guess (PET-MAD or PET-OMat) where that lies near the starting structure, and from the starting structure too where the guess goes far. A few collinear magnetic orders are tried wherever a moment survives, and the relaxation keeps the starting symmetry unless such an order lowers it. All this is at 0 K, for perfectly ordered crystals, without zero-point energy, spin–orbit coupling or a Hubbard U. VASP gives the energies, forces and stresses, and our own optimiser moves the atoms and the cell, with the stress corrected for the finite cutoff.", "caveats": ["Spin–orbit coupling, which is left out, may narrow or close this gap. In our tests on 266 insulators with bismuth, pooled over methods from PBE and r²SCAN to hybrids and G₀W₀, it took 0.45 eV off the gap in the median, and up to 1.7."]}, "values": {"volume_Å3_per_atom": 31.84, "density_g_per_cm3": 7.21, "formation_energy_eV_per_atom": -0.423, "band_gap_eV": 1.4, "least_direct_gap_eV": 1.42, "magnetic_order": "none"}, "structure": {"cell": {"a": 8.637, "b": 4.196, "c": 10.543}, "sites": [["Bi", "4c", 0.1346, 0.25, 0.1278], ["Se", "4c", 0.3288, 0.25, 0.4462], ["I", "4c", 0.0157, 0.25, 0.6717]], "relaxed_in": "vdW-DF-cx", "starting_structure": "a measured one from the Crystallography Open Database", "before_relaxation": {"space_group": "Pnma", "cell": {"a": 8.697, "b": 4.221, "c": 10.574}, "sites": [["Bi", "4c", 0.1285, 0.25, 0.1275], ["Se", "4c", 0.3306, 0.25, 0.4485], ["I", "4c", 0.0149, 0.25, 0.6718]]}}, "measured": ["Measured at an unlisted temperature: a = 8.697 Å, b = 4.221 Å and c = 10.574 Å (Braun and DiSalvo, Acta Crystallographica C, 2000; COD 2010577). The relaxed volume is 1.6% smaller. In the measured cell, the relaxed fractional coordinates put every atom within 0.06 Å of its measured place."], "notes_on_the_results": {"notes": ["Relaxed BiSeI: space group Pnma, 12 atoms in the primitive cell, 31.84 Å³ per atom, 7.21 g/cm³", "Neighbours: Bi has 3 Se (1 at 2.75 and 2 at 2.86 Å) and 4 I (2 at 3.25 and 2 at 3.71 Å) [1 more Se at 3.75 Å]. Se has 3 Bi (1 at 2.75 and 2 at 2.86 Å). I has 4 Bi (2 at 3.25 and 2 at 3.71 Å, the nearest two 80° apart).", "The strongest bonds, judged by their lengths, form chains, and the shortest contact between those is Se–I at 3.60 Å.", "Formation energy: −0.423 eV per atom, from rhombohedral Bi (space group R-3m), trigonal Se (space group P3_121) and solid I₂ (space group Cmce).", "Magnetism: no moments survive from a start with parallel spins.", "Band gap (vdW-DF-cx): 1.40 eV, indirect, from a point near k = (0.06, 0, 0.43) to a point near k = (0.31, 0, 0.38). At their nearest, the two edges' k-points lie 0.18 Å⁻¹ apart. The least direct gap is 1.42 eV, at a point near k = (0.29, 0, 0.36). Spin–orbit coupling, which is left out, may narrow or close this gap. In our tests on 266 insulators with bismuth, pooled over methods from PBE and r²SCAN to hybrids and G₀W₀, it took 0.45 eV off the gap in the median, and up to 1.7. Here k is in the reciprocal axes of the conventional cell."]}, "run_times": {"this_calculation": ["VASP, vdW-DF-cx single point (12 atoms, 12 k-points, spin-polarised, light settings): 87 s on 16 vCPUs (Intel Xeon).", "The learned potential PET-OMat, finite-difference Hessian to precondition DFT's relaxation, 2 runs (12 atoms): 8 to 9 s each on 4 vCPUs (AMD EPYC).", "VASP, vdW-DF-cx relaxation, 2 runs (12 atoms): 5.3 min (12 k-points, 7 steps) and 5.4 min (60 k-points, 3 steps) on 16 vCPUs (AMD EPYC).", "VASP, vdW-DF-cx single point with band energies (12 atoms, 36 k-points, bands at 160 k-points): 7.2 min on 16 vCPUs (AMD EPYC).", "Together these used 5.2 vCPU-hours."]}}